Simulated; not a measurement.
{"series": "Ba on Ge's site in different crystals", "what_changes": "the host, in order of its band gap", "about": "These values are gathered from the members' own records, and the series may have further members that aren't given here. A pair of members is compared in the methods that have both. The methods disagree on it if two put it in opposite orders, each by more than any stated margin, and it's otherwise too close to tell if one is within that margin. Signs are counted likewise. A percentage is null where the mean size is within the margin. Agreement between methods doesn't show that they're right.", "quantities": [{"quantity": "the donor level, at which it stops being positive, in eV below the conduction-band bottom", "methods_and_checks": ["Each member is one guest atom in a supercell at one k-point, corrected for the cell's size, and usually by a larger cell in r²SCAN, which in narrow gaps has four. With VASP its structures were searched for in PBEsol and relaxed in r²SCAN, with rVV10 where that is named. The hybrids HSE06 and DD-RSH-CAM, in our DFT code, start mainly from those and from each other's, and r²SCAN's levels are set against HSE06's band edges, so the three aren't independent. Spin–orbit coupling is left out. Where an element has several sites, members may be on different ones. A value that isn't settled is left out, and the members' own records have further doubts. On 104 measured levels r²SCAN was 14% of the gap off on average, which passed our mark. It missed on 3d metals on a site and in Ge. On 105 measured levels HSE06 was 13% of the gap off on average, which passed our mark. It missed on 3d metals on a site, on interstitials and in Ge. On 98 measured levels DD-RSH-CAM was 16% of the gap off on average, which passed our mark. It missed on 3d metals on a site, on interstitials, in Ge, on single acceptors, on interstitial hydrogen and on 3d metals. The tests of the method as it's run here weren't blind: the calculation, and our rules for which values count, were refined after results on those cases had been seen, though nothing was fitted to them. In earlier blind tests against measurement, all three passed our mark on hydrogen and missed it on single donors, and r²SCAN passed it on 3d metals and missed it on single acceptors. A level in the gap is never negative, so the tally of signs says nothing here."], "members": [{"member": "Ge (Fd-3m)", "note": "None is counted, though there may be one, in each method."}, {"member": "GeTe (R3m)", "note": "None was found in each method."}, {"member": "GeSi3 (P-4m2)", "note": "None is counted, though there may be one, in each method."}, {"member": "GeSi (F-43m)", "note": "None is counted, though there may be one, in each method."}, {"member": "GeSe (Pnma)", "note": "None was found in each method."}, {"member": "Ge4Se3S (P-1)", "note": "None was found in each method."}, {"member": "Ge4SeS3 (P-1)", "note": "None was found in each method."}, {"member": "GeSe2 (I-42d)", "r²SCAN+rVV10": 1.66, "HSE06": 1.75, "DD-RSH-CAM": 1.93}, {"member": "GeO2 (P4_2/mnm)", "note": "None is counted, though there may be one, in r²SCAN. At a charge of +1 the larger supercell gave no usable energy for its lowest state.", "HSE06": 3.45, "DD-RSH-CAM": 3.91}], "agreement": {"margin": 0.05, "all methods": {"on_each_member's_sign": {"agree": 2, "disagree": 0}, "on_each_pair's_order": {"agree": 1, "disagree": 0}}, "DD-RSH-CAM against HSE06": {"on_each_member's_sign": {"agree": 2, "disagree": 0}, "on_each_pair's_order": {"agree": 1, "disagree": 0}, "mean_difference": 0.32, "mean_absolute_difference_as_percent_of_the_mean_size": 12.3, "mean_absolute_difference_in_changes_between_members_as_percent_of_their_mean_size": 16.5}}}, {"quantity": "the acceptor level, at which it turns negative, in eV above the valence-band top", "methods_and_checks": ["Each member is one guest atom in a supercell at one k-point, corrected for the cell's size, and usually by a larger cell in r²SCAN, which in narrow gaps has four. With VASP its structures were searched for in PBEsol and relaxed in r²SCAN, with rVV10 where that is named. The hybrids HSE06 and DD-RSH-CAM, in our DFT code, start mainly from those and from each other's, and r²SCAN's levels are set against HSE06's band edges, so the three aren't independent. Spin–orbit coupling is left out. Where an element has several sites, members may be on different ones. A value that isn't settled is left out, and the members' own records have further doubts. On 104 measured levels r²SCAN was 14% of the gap off on average, which passed our mark. It missed on 3d metals on a site and in Ge. On 105 measured levels HSE06 was 13% of the gap off on average, which passed our mark. It missed on 3d metals on a site, on interstitials and in Ge. On 98 measured levels DD-RSH-CAM was 16% of the gap off on average, which passed our mark. It missed on 3d metals on a site, on interstitials, in Ge, on single acceptors, on interstitial hydrogen and on 3d metals. The tests of the method as it's run here weren't blind: the calculation, and our rules for which values count, were refined after results on those cases had been seen, though nothing was fitted to them. In earlier blind tests against measurement, all three passed our mark on hydrogen and missed it on single donors, and r²SCAN passed it on 3d metals and missed it on single acceptors. A level in the gap is never negative, so the tally of signs says nothing here."], "members": [{"member": "Ge (Fd-3m)", "r²SCAN": 0.36, "HSE06": 0.36, "DD-RSH-CAM": 0.28}, {"member": "GeTe (R3m)", "note": "None was found in each method."}, {"member": "GeSi3 (P-4m2)", "r²SCAN": 0.6, "HSE06": 0.54, "DD-RSH-CAM": 0.53}, {"member": "GeSi (F-43m)", "r²SCAN": 0.54, "HSE06": 0.5, "DD-RSH-CAM": 0.46}, {"member": "GeSe (Pnma)", "note": "None was found in each method."}, {"member": "Ge4Se3S (P-1)", "note": "None was found in each method."}, {"member": "Ge4SeS3 (P-1)", "note": "None was found in each method."}, {"member": "GeO2 (P4_2/mnm)", "note": "At a charge of +1 the larger supercell gave no usable energy for its lowest state.", "r²SCAN": 1.42, "HSE06": 1.06, "DD-RSH-CAM": 2.19}], "agreement": {"margin": 0.05, "all methods": {"on_each_member's_sign": {"agree": 4, "disagree": 0}, "on_each_pair's_order": {"agree": 5, "disagree": 0, "too_close_to_tell": 1}}, "HSE06 against r²SCAN": {"on_each_member's_sign": {"agree": 4, "disagree": 0}, "on_each_pair's_order": {"agree": 5, "disagree": 0, "too_close_to_tell": 1}, "mean_difference": -0.115, "mean_absolute_difference_as_percent_of_the_mean_size": 15.8, "mean_absolute_difference_in_changes_between_members_as_percent_of_their_mean_size": 34.0}, "DD-RSH-CAM against r²SCAN": {"on_each_member's_sign": {"agree": 4, "disagree": 0}, "on_each_pair's_order": {"agree": 6, "disagree": 0}, "mean_difference": 0.135, "mean_absolute_difference_as_percent_of_the_mean_size": 34.2, "mean_absolute_difference_in_changes_between_members_as_percent_of_their_mean_size": 79.0}}}, {"quantity": "formation energy from the elements at 0 K, with the Fermi level in mid-gap, in eV", "methods_and_checks": ["The guest comes from its element at 0 K, and any atom that it replaces returns to its own, so no compound limits their chemical potentials. The Fermi level is in the middle of HSE06's gap, and each method has its own lowest charge there. The elements have r²SCAN's structures and magnetic orders in each method, but for weak moments and moves worth under 0.05 eV, and any change that r²SCAN found in a larger supercell is added in each. Unless it's noted otherwise, the r²SCAN and rev-vdW-DF2 values are VASP's, shifted by our DFT code's difference from it on single points in r²SCAN. The HSE06 value comes from the same code and supercells as its levels, with no dispersion forces. The rev-vdW-DF2 value comes from single points in VASP on r²SCAN's structures and spins, at each charge within 0.5 eV of the lowest in r²SCAN. HSE06's and rev-vdW-DF2's formation energies haven't been checked against measurements."], "members": [{"member": "Ge (Fd-3m)", "r²SCAN": 2.27, "HSE06": 2.54, "rev-vdW-DF2": 1.58}, {"member": "GeTe (R3m)", "r²SCAN+rVV10": -2.71, "HSE06": -2.52, "rev-vdW-DF2": -2.12}, {"member": "GeSi3 (P-4m2)", "r²SCAN": 3.36, "HSE06": 3.54, "rev-vdW-DF2": 2.89}, {"member": "GeSi (F-43m)", "r²SCAN": 3.4, "HSE06": 3.54, "rev-vdW-DF2": 2.74}, {"member": "GeSe (Pnma)", "r²SCAN+rVV10": -3.84, "HSE06": -3.57, "rev-vdW-DF2": -3.26}, {"member": "Ge4Se3S (P-1)", "r²SCAN+rVV10": -3.93, "HSE06": -3.67, "rev-vdW-DF2": -3.3}, {"member": "Ge4SeS3 (P-1)", "r²SCAN+rVV10": -3.97, "HSE06": -3.7, "rev-vdW-DF2": -3.33}, {"member": "GeO2 (P4_2/mnm)", "note": "The shift of VASP's values is 0.42 eV downwards. At a charge of +1 the larger supercell gave no usable energy for its lowest state.", "r²SCAN": 7.15, "HSE06": 7.32, "rev-vdW-DF2": 7.02}], "agreement": {"margin": 0.1, "all methods": {"on_each_member's_sign": {"agree": 8, "disagree": 0}, "on_each_pair's_order": {"agree": 24, "disagree": 0, "too_close_to_tell": 4}}, "rev-vdW-DF2 against HSE06": {"on_each_member's_sign": {"agree": 8, "disagree": 0}, "on_each_pair's_order": {"agree": 24, "disagree": 0, "too_close_to_tell": 4}, "mean_difference": -0.158, "mean_absolute_difference_as_percent_of_the_mean_size": 13.7, "mean_absolute_difference_in_changes_between_members_as_percent_of_their_mean_size": 13.6}, "r²SCAN against HSE06": {"on_each_member's_sign": {"agree": 4, "disagree": 0}, "on_each_pair's_order": {"agree": 5, "disagree": 0, "too_close_to_tell": 1}, "mean_difference": -0.19, "mean_absolute_difference_as_percent_of_the_mean_size": 4.5, "mean_absolute_difference_in_changes_between_members_as_percent_of_their_mean_size": 2.8}, "r²SCAN+rVV10 against HSE06": {"on_each_member's_sign": {"agree": 4, "disagree": 0}, "on_each_pair's_order": {"agree": 4, "disagree": 0, "too_close_to_tell": 2}, "mean_difference": -0.248, "mean_absolute_difference_as_percent_of_the_mean_size": 7.4, "mean_absolute_difference_in_changes_between_members_as_percent_of_their_mean_size": 6.9}}}]}